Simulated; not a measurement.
{"formula": "Cs2NpO2F4", "space_group": "C2/m", "property": "magnetic ground state among collinear orders", "method": {"name": "r²SCAN+U (U = 1 eV on Np)", "program": "dft", "known_error": "Our tests don't give its error for the magnetic order of a compound of Np or Pu, and it can choose the wrong order, or give one to a crystal that really has none."}, "notes": ["The moments are spins alone, and a site's is that within a sphere whose radius is about 0.4 of its atom's shortest bond.", "The values with spin–orbit coupling rest on a further run, with no atom moved and the spins started along c. All the others leave it out. A small change in an actinide's spin doesn't show that the coupling matters little.", "The moments on neptunium are the spins alone, without the orbital moment, which opposes the spin and is usually as large or larger. The real moments on neptunium, and their order, may be quite different, or they may vanish.", "With spin–orbit coupling a gap in r²SCAN+U is usually too narrow, so it needn't be nearer the real one than the gap without."], "caution": "Some of these results are doubtful; see the notes after them.", "structure": {"cell": {"a": 11.011, "b": 6.65, "c": 4.992, "beta": 91.56}, "sites": [["Cs", "4i", 0.337, 0, 0.6979], ["Np", "2a", 0, 0, 0], ["O", "4i", 0.1299, 0, 0.223], ["F", "8j", 0.0866, 0.2422, 0.7779]], "relaxed_in": "r²SCAN+U (U = 1 eV on Np)", "starting_structure": "a calculated one from the Alexandria database"}, "values": {"magnetic_order": "ferromagnetic", "kind_of_order_is_decided_in_this_method": false, "net_moment_μB_per_formula_unit": 1.0, "magnetisation_T": 0.064, "site_moments_μB": {"Np": 0.81, "O": -0.04}, "with_spin_orbit": {"sizes_of_spin_moments_μB": {"Np": 0.75}, "net_spin_moment_μB_per_formula_unit": 0.93}, "without_it_on_the_same_k_points": {"sizes_of_spin_moments_μB": {"Np": 0.81}, "net_spin_moment_μB_per_formula_unit": 1.0}}, "ground_state": {"method": "r²SCAN+U", "program": "dft", "energy_above_hull_meV_per_atom": 0}, "notes_on_the_results": {"notes": ["The lowest orders that were compared lie within 1 meV per magnetic atom of each other, so in this method the crystal would order only below about 10 K, if at all, unless other pairs of spins couple more strongly.", "The magnetic order is undecided, since the lowest states are too close to rank with confidence. One of them has opposed spins and no net moment, and the values are for another.", "This is the lowest state found from seven collinear starts. With the full k-points, and relaxed only where that promised a gain, the best other state, in which the share of Np–Np pairs that are opposed is all at 4.99 Å and all at 6.43 Å, lies within 0.1 meV per Np of it.", "The electrons with a U may settle in several states, and this is the lowest that a search found in this cell."]}}